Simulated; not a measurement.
{"formula": "PbBiO2I", "space_group": "I4mm", "property": "effective masses", "method": {"name": "r²SCAN without spin–orbit coupling or phonons, as the bare bands' conductivity masses, averaged over each edge's carriers at 300 K", "program": "The DFT code and BoltzTraP2 26.3.1", "known_error": "Without spin–orbit coupling, masses in compounds of Tl, Pb, Bi, Po or At can be far off, and in our tests on two lead chalcogenides were about four times the measured ones or more."}, "notes": ["A carrier's mass is the harmonic mean over directions.", "The distance to the next band is the least at one k-point, among the states within 0.1 eV of the edge.", "Spin–orbit coupling on its heavy atoms can change the masses markedly.", "Coordinates of k are in the reciprocal axes of the conventional cell.", "The remaining notes are on the crystal's structure and ground state.", "With spin–orbit coupling a gap in r²SCAN is usually too narrow, so it needn't be nearer the real one than the gap without."], "caution": "Some of these results are doubtful; see the notes after them.", "values": {"electron_mass_mₑ": 0.36, "electron_masses_by_direction_mₑ": {"in the ab plane": 0.26, "along c": 2.4}, "electron_density_of_states_mass_mₑ": 0.48, "effective_density_of_conduction_states_at_300_K_per_cm3": 8.5e+18, "conduction_bottom_at": "Γ", "distance_to_the_next_conduction_band_eV": 2.05, "hole_mass_mₑ": 1.4, "hole_masses_by_direction_mₑ": {"in the ab plane": 1.1, "along c": 2.4}, "hole_density_of_states_mass_mₑ": 8.1, "effective_density_of_valence_states_at_300_K_per_cm3": 5.7e+20, "valence_top_at": "near k = (0.17, 0.15, 1)", "distance_to_the_next_valence_band_eV": 0.01}, "structure": {"cell": {"a": 4.031, "c": 13.96}, "sites": [["Pb", "2a", 0, 0, 0], ["Bi", "2a", 0, 0, 0.329], ["O", "4b", 0, 0.5, 0.4055], ["I", "2a", 0, 0, 0.6717]], "relaxed_in": "r²SCAN", "starting_structure": "a calculated one from the Materials Project"}, "ground_state": {"method": "r²SCAN", "program": "dft", "energy_above_hull_meV_per_atom": 17, "magnetic_order": "none"}, "notes_on_the_results": {"notes": ["HSE06 puts the valence top at zone-boundary point k = (0.5, 0, 0.5), so the holes' masses may differ from these.", "With spin–orbit coupling the conduction bottom is at a point near k = (0.05, 0.05, 1), so the electrons' masses may differ from these.", "The remaining notes are on the crystal's structure and ground state.", "The crystal lies 17 meV per atom above another structure of this formula, one from our own calculations in space group Cmcm.", "Without spin–orbit coupling, a wide gap in r²SCAN of an oxide of Bi is typically within about 10% of the measured edge of absorption."]}, "run_times": {"this_property": ["r²SCAN single point with band energies, 7 runs (5 atoms, 72 k-points): from 7 s (bands at 1 k-point) to 29 s (bands at 320 k-points) on 4 vCPUs (Intel Xeon), summing to 2.2 min.", "BoltzTraP2, band interpolation and Boltzmann transport (5 atoms, 4 bands, 796 irreducible k-points): 45 s on 4 vCPUs (AMD EPYC).", "Together these used 12 vCPU-minutes."]}}